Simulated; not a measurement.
{"step": "Nb(CH3)2* + H* → Nb(CH3)* + CH4*", "face": "NbSi₂(10-12)", "about": "Part of a network of reactions for the thermal atomic layer deposition of NbSi2 on itself. The slab was cut from the crystal at rev-vdW-DF2's lattice (a = 4.810, c = 6.607 Å), and is 7.6 Å thick, with its lowest 52% of atoms held and Si outermost. In rev-vdW-DF2 it had the lowest surface energy, by only 1 to 3%, of 24 endings of 6 low-index faces that aren't polar, each in its smallest cell, at chemical potentials midway between those of the film's equilibria with its two neighbouring solids. In rev-vdW-DF2's tests of this slab with Cl, CO and an adatom, a finer k-mesh than the energies' moved an energy of adsorption by up to 0.006 eV (0.5%), a wider cell (where the site was the same) by 0.01 eV (1.0%), and more held layers by 0.03 eV (2.5%), where the percentages are of those energies' mean size.", "method": "Plane-wave PAW DFT in our DFT code. rev-vdW-DF2 made the structures and vibrations, from starts that learned potentials proposed, and r²SCAN+rVV10, optB88-vdW and RPBE are single points on those structures. optB88-vdW is close kin to rev-vdW-DF2, so their agreement shows little, and RPBE has no dispersion, so it binds large fragments too weakly. A star marks what is adsorbed. Each fragment is alone in its cell on a clean face, where a film that grows is crowded and rough. Energies are electronic, with no zero-point energy unless they say so. The slab is Nb27Si60, with its lowest 45 atoms held, in a cell of 1.53 nm² by 25 Å, with a dipole correction. Its k-mesh is 2×2 shifted for structures and 3×3 shifted for energies, which are extrapolated from a Gaussian smearing of 0.2 eV. Each energy had a search for lower electronic states. rev-vdW-DF2's also tested for a magnet, and the other methods have spin only where it found one. Wavenumbers are with the slab held still, so by the reduced mass the stretch of a bond to one of its atoms is too low, by up to about half where that atom is much the lighter. Reactants and products are each at their lowest found, and apart, from runs that aren't among those timed here. Atoms count as bonded within 1.22 times the sum of their covalent radii plus 0.1 Å, and hollows of different stacking aren't told apart.", "search": "The learned potential PET-MAD began 18 scans and 40 guesses with the bonds half made, and refined the lowest, which it also tried at 24 other places. Another learned potential climbed from 32 copies of the lowest tops. A second search began from a low pose of Nb(CH3)2* that DFT had relaxed. DFT tried 3 of the lowest paths, and a lower one may exist. Moves between sites and conformers are taken to be faster than the step. One calculator jumped between all these structures, which is the likely cause of any warning on its trajectory's energy.", "known_errors": ["Against 15 barriers of small molecules on Ru, Rh, Ir and NiAl, derived from measurements (three are those of functionals that match molecular beams, one of them RPBE), the mean absolute error was 0.41 eV (46% of the mean size) in rev-vdW-DF2, 0.50 (55%) in r²SCAN+rVV10, 0.35 (39%) in optB88-vdW and 0.16 (18%) in RPBE. On average rev-vdW-DF2 put the 7 from the gas 0.56 eV (77%) too low, the 5 splittings on the surface 0.29 eV (31%) too low and the 3 recombinations 0.28 eV (22%) too high. In rev-vdW-DF2, 29 differences between them of over 0.2 eV (0.87 on average) were 58% off, and 86% had the right sign. So rev-vdW-DF2 missed our pass mark (0.2 eV and 25%, with differences under 50% off and 85% right in sign). RPBE met it. Trends between faces are barely tested. No measured case had a halogen, a precursor or a large ligand, or was on Mo or a silicide.", "In all 26 whole reactions that were checked against tabulated enthalpies (of metal halides, carbonyls and RuO₄), all four methods put the way from the gaseous precursor to the film too far uphill, by a mean 1.6 to 1.9 eV a molecule (47% to 57% of the mean size). Their spread doesn't show this error, and how it's shared among the steps is unknown.", "A random 162 steps were searched again on PET-MAD alone, about three times as hard and from another seed. In rev-vdW-DF2 its top was over 0.1 eV lower (about 14% of a typical barrier) in 24, and that much higher in 11. Only 10 of the lower ones were converged saddles that lead to the products, and those were at most 0.5 eV lower.", "As a test of the program alone, VASP made r²SCAN+rVV10 single points on the same structures for 1099 steps of smaller fragments without spin. Its barriers differed from our DFT code's by a mean 0.004 eV (0.6% of their mean size), and by at most 0.03."], "outcome": "The top is a saddle that was converged on DFT's forces, with a negative curvature along its mode. DFT relaxations from its two sides gave the structures before and after it. Those could stop at 0.05 eV/Å, so either may be a shelf and no true minimum. It's the highest point of a path of several stages, not all of which DFT followed.", "top_above_the_reactants_eV": {"rev-vdW-DF2": 0.87, "r²SCAN+rVV10": 1.03, "optB88-vdW": 0.84, "RPBE": 0.97, "range": "0.19 eV, 20% of their mean size (0.19 eV without RPBE)"}, "reaction_energy_eV": {"rev-vdW-DF2": -0.01, "r²SCAN+rVV10": 0.06, "optB88-vdW": -0.1, "RPBE": -0.58, "range": "0.64 eV, 341% of their mean size (0.16 eV without RPBE)", "signs": "differ"}, "rates": {"about": "By transition-state theory, at kT/h over the highest in free energy of the top and the two sides, with no tunnelling, diffusion or count of equivalent paths. Where two fragments meet, a constant is per site, and is to be multiplied by both coverages. The adsorbate's atoms vibrate harmonically on a rigid slab, with imaginary modes and those under 50 cm⁻¹ raised to that, which understates the entropy of what is loosely bound.", "°C": [200, 300, 400], "forward": {"rev-vdW-DF2_zero_point_change_to_the_top_eV": -0.06, "rev-vdW-DF2_prefactor_over_the_top_at_300_°C_per_s": "8.7e+12", "log10_rate_constant_per_s": {"rev-vdW-DF2": [4.2, 5.8, 6.9], "r²SCAN+rVV10": [2.5, 4.4, 5.7], "optB88-vdW": [4.5, 6.0, 7.1], "RPBE": [3.2, 4.9, 6.2], "range": [2.0, 1.6, 1.4], "range_without_RPBE": [2.0, 1.6, 1.4]}}, "backward": {"rev-vdW-DF2_zero_point_change_to_the_top_eV": -0.09, "rev-vdW-DF2_prefactor_over_the_top_at_300_°C_per_s": "4.3e+08", "log10_rate_constant_per_s": {"rev-vdW-DF2": [0.4, 1.7, 2.7], "r²SCAN+rVV10": [-0.5, 1.0, 2.0], "optB88-vdW": [-0.3, 1.1, 2.2], "RPBE": [-6.8, -4.2, -2.4], "range": [7.2, 5.9, 5.1], "range_without_RPBE": [0.9, 0.7, 0.7]}}}, "in_rev-vdW-DF2": {"apart": {"Nb(CH3)2*": "Nb to 2 Nb and 5 Si; C to 1 Si; C to 1 Nb", "H*": "H to 1 Nb and 1 Si", "Nb(CH3)*": "Nb to 2 Nb and 5 Si", "CH4*": "no bond to the slab"}, "along_the_path": {"before": {"eV_against_the_top_on_the_structures_mesh": -0.61, "parting_Nb1–C2_Å": 2.22, "forming_C2–H10_Å": 2.72, "bonded": "Nb to 3 Nb and 3 Si; C to 1 Nb; H to 2 Nb"}, "top": {"eV_against_the_top_on_the_structures_mesh": 0.0, "parting_Nb1–C2_Å": 2.29, "forming_C2–H10_Å": 1.59, "bonded": "Nb to 3 Nb and 3 Si; C to 1 Nb; H to 1 Nb (×2)"}, "after": {"eV_against_the_top_on_the_structures_mesh": -0.75, "parting_Nb1–C2_Å": 2.73, "forming_C2–H10_Å": 1.12, "bonded": "Nb to 3 Nb and 3 Si; C to 1 Nb; H to 1 Nb"}}, "at_the_top": {"bonds_to_the_slab_Å": {"Nb1–Si(s)": [2.59, 2.63, 2.63], "Nb1–Nb(s)": [2.75, 2.95, 3.33], "C6–Nb(s)": [2.54], "H9–Nb(s)": [2.28], "H10–Nb(s)": [2.17]}, "own_bonds_Å": {"Nb1–C2": 2.29, "Nb1–C6": 2.31, "Nb1–H10": 1.9}, "bader_charge_e": 0.12, "bader_charges_e": {"Nb1": 1.06, "C2": -0.29, "C6": -0.49}, "work_function_eV": {"clean": 4.98, "with_it": 4.58}, "d_band_centre_of_the_bonded_atoms_when_clean_eV": 0.62, "largest_move_of_a_slab_atom_Å": 1.28, "wavenumbers_cm-1": "976i 118 134 158 181 190 199 257 279 313 372 403 406 534 643 752 832 1158 1196 1329 1341 1387 1411 1475 2729 2753 2891 2991 3001 3064", "structure_Å": "Nb1 0.00 0.00 0.54; C2 -0.23 1.58 2.18; H3 -0.99 2.37 2.20; H4 -0.63 0.70 2.75; H5 0.69 1.93 2.68; C6 1.83 -0.61 1.82; H7 2.19 0.30 2.32; H8 1.23 -1.22 2.53; H9 2.74 -1.25 1.68; H10 0.19 1.88 0.68; Si(s) 0.27 -0.72 -1.97; Nb(s) 1.19 1.73 -1.24; Nb(s) -2.11 -1.88 -1.23; Nb(s) 2.46 -1.16 -0.58; Si(s) -2.50 0.42 -0.14; Si(s) 0.11 -2.53 0.00"}}, "notes_on_the_results": {"doubts": ["Nb(CH3)2* is 0.18 eV higher in rev-vdW-DF2 in the lowest pose found with no bond past the usual limit.", "The top moves an atom of the slab by 1.28 Å, so it doesn't simply lie on the face as that was cut."]}, "run_times": ["a search for a fragment's poses with the learned potential PET-MAD (96 atoms): 1,080 s on 16 vCPUs (Intel Xeon).", "a search for a step's saddles with the learned potential PET-MAD, 2 runs (97 atoms): 1,847 to 2,829 s each on 16 vCPUs (AMD EPYC, Intel Xeon).", "rev-vdW-DF2 search for a saddle and its ends in our DFT code, with the learned potential PET-MAD choosing the steps, 3 runs (97 atoms): 561 to 926 s each on 16 vCPUs (AMD EPYC).", "rev-vdW-DF2 relaxation of a slab in our DFT code (87 atoms): 33 s on 16 vCPUs (AMD EPYC).", "rev-vdW-DF2 single point on a slab in our DFT code, with a search for lower electronic states, 3 runs (87 to 97 atoms): 16 to 205 s each on 16 vCPUs (AMD EPYC).", "r²SCAN+rVV10 single point on a slab in our DFT code, with a search for lower electronic states, 2 runs (87 to 97 atoms): 89 to 162 s each on 16 vCPUs (AMD EPYC).", "optB88-vdW single point on a slab in our DFT code, with a search for lower electronic states, 2 runs (87 to 97 atoms): 48 to 67 s each on 16 vCPUs (AMD EPYC).", "RPBE single point on a slab in our DFT code, with a search for lower electronic states, 2 runs (87 to 97 atoms): 24 to 38 s each on 16 vCPUs (AMD EPYC).", "searches for saddles and their ends with a learned potential, and not DFT (97 atoms): 19 s on one shared H100.", "rev-vdW-DF2 force constants of an adsorbate by finite differences in our DFT code, 2 runs (97 atoms): 398 to 420 s each on 16 vCPUs (AMD EPYC)."]}